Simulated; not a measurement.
{"formula": "Tl2PbPuSe4", "space_group": "P2/m", "property": "altermagnetism and spin splitting", "method": {"name": "r²SCAN+rVV10", "program": "dft", "known_error": "Its classing of a given order agreed with a second analysis for all 137 antiferromagnets in our tests, so it is as sure as the calculated order and structure."}, "notes": ["These values belong to the calculated collinear order, which may well not be the real one, and another order would have others.", "The values leave out spin–orbit coupling.", "The remaining notes are on the crystal's structure and ground state.", "A partly filled 5f shell has several states in r²SCAN, and a calculation can end in one that is up to 0.1 eV per atom above the lowest, with another gap and another ranking of the magnetic orders.", "The moments on plutonium are the spins alone, without the orbital moment, which opposes the spin and is usually as large or larger. The real moments on plutonium, and their order, may be quite different, or they may vanish. With five 5f electrons plutonium's real moment is about 1 μB at most, and with six it is zero, so a larger spin here doesn't mean a larger real moment.", "r²SCAN puts the filled 5f levels of plutonium too high and the empty ones too low, which can close a gap.", "r²SCAN+rVV10 can give a metal moments that are too large, or that the real one lacks, and can choose the wrong order."], "caution": "The crystal's structure or ground state is in some doubt; see the notes after the results.", "structure": {"cell": {"a": 7.44, "b": 4.274, "c": 7.87, "beta": 108.05}, "sites": [["Tl", "1a", 0, 0, 0], ["Tl", "1e", 0.5, 0.5, 0], ["Pb", "1f", 0, 0.5, 0.5], ["Pu", "1g", 0.5, 0, 0.5], ["Se", "2m", 0.2629, 0, 0.7166], ["Se", "2n", 0.2801, 0.5, 0.2898]], "relaxed_in": "r²SCAN+rVV10", "starting_structure": "a calculated one from the Alexandria database"}, "values": {"is_altermagnet": false, "largest_spin_moment_within_a_sphere_μB": 4.36}, "ground_state": {"method": "r²SCAN+rVV10", "program": "dft", "energy_above_hull_meV_per_atom": 14, "magnetic_order": "antiferromagnetic"}, "notes_on_the_results": {"notes": ["In the calculated order, spins are opposed in all of the Pu–Pu pairs at 4.27 Å. The real crystal's pattern can be another.", "It isn't an altermagnet, since a translation takes one spin's atoms to the other's, which makes the two spins' bands the same at every k-point. None of the orders that were searched is one.", "The remaining notes are on the crystal's structure and ground state.", "The ground state's bands, in r²SCAN+rVV10, touch or overlap only slightly, and that functional can close a real gap.", "Spin–orbit coupling takes the ground state's density of states at the Fermi level from 0.16 to 0.00 per eV per atom."]}}